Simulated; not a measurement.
{"material": "amorphous SiO₂/largely crystalline HfO₂ with an oxide layer of 75% Lu and 25% Ca", "family": "dipole layers between amorphous silica and largely crystalline hafnia", "design": {"dopant": "Ca", "codopant": "Lu", "share": 75}, "added_cations_1e14_per_cm2": {"Ca": 1.81, "Lu": 5.44}, "method": "Learned potentials made this structure. NEP89 quenched the two films, and PET-MAD relaxed them, and then, with every mass set to 25 u, melted the middle of the stack at 5000 K, held it at 3200 K for 4.5 ps, cooled it to 1400 K in 9 ps and then to 100 K, and relaxed it. r²SCAN at 500 eV (PAW, Γ point, dipole correction) then relaxed it for up to 12 steps, towards 0.12 eV/Å. Atoms tagged 0 stayed where the potentials put them, and those tagged 2 moved as one body. The undoped stacks' and crystalline oxides' values were calculated beforehand in the DFT code, with the same PAW files. A threshold shift is the vacuum step of a blank, which is the same stack with a layer of HfO₂, less this stack's.", "check_against_measurements": "This method missed its check: for six elements, differences between mean shifts were 0.32 V off, where 0.25 was allowed and predicting no change gives 0.44. That supports a large change's direction, and not its size. The other quantities are unchecked. No measured shift was compared for Ca. No measured shift was compared for Lu.", "limits": "There is no silicon channel, gate metal or fixed charge, and the layer was put at the interface by hand. The potentials have no explicit long-range electrostatics. PET-MAD's energies favour large dipoles more than r²SCAN's do, so it probably exaggerates differences between layers. The slab's free faces can set its gap. The melt's height is fixed by an assumed volume for each oxide, which the added thickness mostly repeats.", "note": "This is one small glass. Its step scatters from glass to glass by 0.6 to 1.2 V, depending on the layer, so only the mean of many is a prediction. A state's shares are as the DFT code divides it among the atoms, and another division would give other shares.", "zero_of_the_shifts": "The blank only adds HfO₂ to HfO₂, which should shift nothing, yet its vacuum step lies 0.26 ± 0.05 V from that of the stack with no layer, for an unknown cause. So the zero of these shifts is unsure by about that much, and those from the blank were mostly more negative than the measured ones.", "threshold_shift_of_all_cells_V": {"mean": -0.442, "standard_error": 0.078, "cells": 128, "mean_from_the_stack_with_no_layer": -0.178}, "r2SCAN": {"vacuum_step_hafnia_less_silica_eV": -1.782, "slab_gap_eV": 4.262, "highest_filled_state_shares": {"O": 0.92, "Si": 0.01, "Hf": 0.01, "Lu": 0.04, "Ca": 0.01}, "lowest_empty_state_shares": {"O": 0.39, "Si": 0.0, "Hf": 0.61, "Lu": 0.0, "Ca": 0.0}, "threshold_shift_V": 0.354, "largest_force_left_eV_per_angstrom": 0.067, "dopants": {"Ca": {"effective_coordination_number": 6.12, "oxygen_bond_angstrom": 2.433, "share_of_its_oxygens_on_Si": 0.43, "share_of_its_oxygens_on_Hf": 0.64}, "Lu": {"effective_coordination_number": 5.18, "oxygen_bond_angstrom": 2.205, "share_of_its_oxygens_on_Si": 0.5, "share_of_its_oxygens_on_Hf": 0.64}}, "Si_O_Si_bridges": 41, "oxygens_on_one_Si": 14, "O_O_bonds": 0}, "structure_from_the_learned_potentials": {"cell_angstrom": [10.5, 10.5, 29.0], "elements": "O Si Si Si O O O Si O O O Si Si O Si O Si Si Si O Si O O Si O O O Si Si O O O O O Si O O Si O O Si O O O O Si O O Si O O O O Si O Si O O O Si Si O O Si O O O O O O O O O O O O O O O Hf O O O Hf O O O Hf O O Hf O Hf O O O O Hf O O O Hf O O Hf O O Hf Hf Hf O O O Hf O Hf O O O O O Hf Hf Hf Hf O O O Hf Hf O O Hf O O O Hf Hf Hf O Hf O O O O O Lu Lu Ca O O Lu O Ca O Lu O O Lu O Lu O O", "tags": "0011110000011011100100011010011000111010011111001101010011111000110111101221211111121212122121112112222112212112212122121212211112221222112122211111111111111111111", "positions_angstrom": [[3.377, 3.662, 6.05], [4.443, 4.417, 7.034], [7.432, 6.937, 8.949], [8.394, 0.596, 14.843], [7.746, 6.518, 10.487], [0.56, 3.327, 12.191], [4.053, 10.207, 8.499], [3.452, 9.07, 7.496], [10.32, 10.194, 5.864], [0.429, 7.787, 7.147], [9.6, 4.135, 7.362], [3.473, 8.65, 12.197], [4.756, 0.156, 9.879], [0.727, 4.237, 5.406], [2.649, 4.081, 15.147], [2.031, 2.653, 15.254], [0.701, 7.5, 11.432], [1.226, 7.245, 8.496], [0.24, 4.218, 8.48], [10.333, 5.25, 13.829], [5.361, 7.169, 6.979], [0.87, 9.965, 8.319], [9.397, 2.346, 5.373], [8.082, 7.532, 11.751], [0.439, 1.466, 10.268], [4.699, 8.564, 6.592], [8.627, 2.5, 11.519], [9.644, 3.925, 5.775], [10.428, 0.563, 8.994], [1.836, 8.519, 11.999], [9.026, 0.066, 9.634], [4.219, 6.012, 6.911], [7.773, 5.666, 8.006], [6.551, 6.678, 5.986], [10.152, 2.712, 10.992], [6.337, 3.404, 10.361], [10.082, 3.872, 9.879], [0.819, 9.331, 6.819], [5.254, 6.945, 19.96], [2.749, 7.837, 8.334], [1.814, 3.294, 6.253], [8.132, 8.402, 8.768], [8.02, 2.224, 14.968], [3.76, 9.333, 13.658], [6.224, 1.425, 12.158], [0.956, 4.793, 12.751], [6.019, 4.172, 6.642], [0.948, 5.666, 8.592], [7.744, 9.629, 9.79], [6.35, 10.422, 9.581], [9.992, 1.498, 7.74], [9.705, 7.63, 12.068], [1.41, 1.772, 5.843], [4.686, 3.334, 10.006], [2.364, 9.515, 6.368], [7.235, 5.285, 6.496], [4.104, 7.172, 12.211], [4.363, 1.725, 10.009], [0.575, 7.809, 9.861], [6.624, 3.095, 14.681], [7.005, 2.716, 11.693], [4.112, 3.984, 8.559], [5.928, 7.349, 8.506], [10.37, 1.303, 6.159], [6.842, 3.785, 13.095], [6.67, 4.509, 15.5], [1.483, 3.366, 7.851], [7.611, 9.009, 11.289], [4.191, 9.748, 11.148], [7.294, 6.95, 13.017], [4.056, 4.133, 11.25], [8.346, 4.826, 5.38], [0.002, 1.306, 17.943], [3.491, 5.28, 21.809], [10.49, 0.029, 21.806], [8.746, 1.318, 19.944], [6.989, 7.808, 21.619], [5.172, 7.043, 15.728], [1.808, 5.072, 16.163], [3.44, 7.815, 19.481], [6.995, 6.708, 17.699], [1.727, 6.554, 19.927], [1.695, 9.048, 19.573], [10.491, 3.806, 23.195], [9.119, 7.494, 15.332], [8.739, 2.513, 23.566], [3.732, 4.228, 18.167], [1.74, 1.143, 22.089], [1.754, 1.356, 19.94], [5.239, 7.765, 23.575], [3.491, 3.805, 23.192], [7.052, 1.424, 17.915], [5.242, 1.142, 22.089], [8.753, 6.57, 19.868], [3.403, 1.373, 17.911], [0.222, 3.976, 17.951], [3.489, 2.554, 21.606], [0.021, 2.723, 19.492], [6.505, 4.226, 18.28], [1.744, 4.953, 23.626], [3.49, 0.027, 21.803], [8.74, 6.398, 22.106], [1.739, 2.512, 23.56], [9.246, 4.851, 16.061], [0.21, 6.301, 15.738], [8.74, 10.209, 23.623], [10.491, 5.282, 21.814], [8.666, 0.02, 18.343], [10.489, 9.062, 23.202], [1.73, 0.057, 18.227], [4.18, 4.597, 15.247], [5.24, 2.511, 23.561], [10.483, 2.558, 21.608], [7.077, 7.769, 19.436], [5.241, 4.952, 23.625], [10.474, 7.921, 19.412], [10.481, 7.809, 21.62], [8.738, 7.766, 23.581], [10.372, 9.296, 17.82], [6.989, 2.556, 21.607], [6.765, 9.413, 18.263], [8.74, 1.146, 22.092], [7.058, 2.719, 19.452], [5.242, 6.394, 22.103], [6.992, 3.805, 23.194], [8.77, 9.049, 19.732], [5.231, 1.693, 19.875], [0.172, 6.596, 17.801], [5.235, 0.327, 17.76], [3.49, 9.061, 23.198], [6.992, 5.281, 21.811], [1.741, 10.208, 23.62], [1.869, 5.2, 18.32], [5.239, 10.208, 23.621], [1.738, 7.766, 23.573], [8.742, 4.954, 23.627], [5.209, 5.438, 16.946], [3.41, 2.654, 19.459], [6.99, 9.06, 23.201], [1.784, 3.858, 19.85], [1.74, 6.395, 22.103], [6.991, 0.028, 21.806], [3.488, 7.806, 21.618], [8.774, 3.782, 19.643], [8.52, 10.31, 16.297], [2.048, 9.933, 16.394], [8.191, 5.598, 14.323], [8.608, 5.199, 18.078], [10.434, 2.722, 15.919], [2.391, 4.716, 13.569], [5.095, 10.008, 15.989], [3.474, 8.431, 15.663], [1.442, 7.731, 15.094], [6.975, 8.462, 15.909], [4.061, 9.468, 18.636], [5.34, 0.356, 13.745], [7.284, 10.188, 14.134], [9.96, 0.59, 14.455], [4.46, 5.289, 12.886], [3.39, 6.753, 17.757], [0.118, 9.381, 15.594], [5.372, 2.154, 14.814], [1.167, 5.949, 11.653]]}, "structure_after_r2SCAN": {"cell_angstrom": [10.5, 10.5, 29.0], "elements": "O Si Si Si O O O Si O O O Si Si O Si O Si Si Si O Si O O Si O O O Si Si O O O O O Si O O Si O O Si O O O O Si O O Si O O O O Si O Si O O O Si Si O O Si O O O O O O O O O O O O O O O Hf O O O Hf O O O Hf O O Hf O Hf O O O O Hf O O O Hf O O Hf O O Hf Hf Hf O O O Hf O Hf O O O O O Hf Hf Hf Hf O O O Hf Hf O O Hf O O O Hf Hf Hf O Hf O O O O O Lu Lu Ca O O Lu O Ca O Lu O O Lu O Lu O O", "tags": "0011110000011011100100011010011000111010011111001101010011111000110111101221211111121212122121112112222112212112212122121212211112221222112122211111111111111111111", "positions_angstrom": [[3.377, 3.662, 6.05], [4.443, 4.417, 7.034], [7.434, 6.934, 8.94], [8.63, 0.506, 14.544], [7.75, 6.495, 10.476], [0.808, 3.284, 12.056], [4.053, 10.207, 8.499], [3.452, 9.07, 7.496], [10.32, 10.194, 5.864], [0.429, 7.787, 7.147], [9.6, 4.135, 7.362], [3.535, 8.628, 12.109], [4.794, 0.175, 9.847], [0.727, 4.237, 5.406], [2.919, 4.0, 14.872], [2.292, 2.572, 14.917], [0.756, 7.479, 11.377], [1.226, 7.245, 8.496], [0.24, 4.218, 8.48], [10.586, 5.179, 13.641], [5.361, 7.169, 6.979], [0.87, 9.965, 8.319], [9.397, 2.346, 5.373], [8.127, 7.497, 11.731], [0.518, 1.428, 10.239], [4.699, 8.564, 6.592], [8.764, 2.476, 11.531], [9.644, 3.925, 5.775], [10.428, 0.563, 8.994], [1.885, 8.503, 11.955], [9.031, 0.075, 9.642], [4.219, 6.012, 6.911], [7.773, 5.666, 8.006], [6.551, 6.678, 5.986], [10.271, 2.68, 10.964], [6.487, 3.346, 10.223], [10.096, 3.849, 9.874], [0.819, 9.331, 6.819], [5.528, 6.892, 19.652], [2.749, 7.837, 8.334], [1.814, 3.294, 6.253], [8.153, 8.387, 8.758], [8.274, 2.136, 14.706], [3.891, 9.215, 13.582], [6.342, 1.399, 12.029], [1.216, 4.764, 12.56], [6.019, 4.172, 6.642], [0.948, 5.666, 8.592], [7.768, 9.614, 9.778], [6.374, 10.39, 9.55], [9.992, 1.498, 7.74], [9.757, 7.535, 12.047], [1.41, 1.772, 5.843], [4.809, 3.342, 9.957], [2.364, 9.515, 6.368], [7.235, 5.285, 6.496], [4.205, 7.184, 11.969], [4.433, 1.748, 9.974], [0.548, 7.841, 9.832], [6.845, 2.978, 14.539], [7.132, 2.685, 11.577], [4.112, 3.984, 8.559], [5.928, 7.349, 8.506], [10.37, 1.303, 6.159], [6.972, 3.732, 12.974], [6.941, 4.375, 15.377], [1.483, 3.366, 7.851], [7.664, 8.974, 11.274], [4.228, 9.808, 11.137], [7.343, 6.889, 13.006], [4.31, 4.178, 11.226], [8.346, 4.826, 5.38], [0.277, 1.188, 17.643], [3.792, 5.186, 21.51], [10.791, -0.065, 21.506], [9.038, 1.192, 19.649], [7.291, 7.713, 21.319], [5.42, 6.896, 15.439], [2.08, 4.955, 15.917], [3.703, 7.737, 19.177], [7.284, 6.619, 17.406], [2.04, 6.46, 19.645], [1.969, 8.955, 19.306], [10.792, 3.712, 22.895], [9.399, 7.394, 15.082], [9.04, 2.418, 23.266], [4.028, 4.151, 17.904], [2.041, 1.048, 21.789], [2.066, 1.249, 19.636], [5.541, 7.67, 23.275], [3.792, 3.71, 22.892], [7.349, 1.342, 17.599], [5.543, 1.047, 21.789], [9.04, 6.474, 19.594], [3.706, 1.307, 17.608], [0.518, 3.852, 17.669], [3.79, 2.459, 21.306], [0.317, 2.596, 19.188], [6.758, 4.148, 18.099], [2.045, 4.858, 23.326], [3.791, -0.068, 21.503], [9.042, 6.304, 21.806], [2.041, 2.418, 23.26], [9.505, 4.741, 15.827], [0.479, 6.212, 15.507], [9.042, 10.115, 23.323], [10.792, 5.188, 21.514], [8.952, -0.085, 18.036], [10.791, 8.967, 22.902], [2.043, -0.051, 17.927], [4.457, 4.472, 15.008], [5.542, 2.417, 23.261], [10.784, 2.463, 21.308], [7.36, 7.678, 19.136], [5.542, 4.857, 23.325], [10.757, 7.827, 19.12], [10.783, 7.714, 21.32], [9.039, 7.672, 23.281], [10.663, 9.177, 17.525], [7.29, 2.461, 21.307], [6.981, 9.351, 18.048], [9.041, 1.051, 21.792], [7.352, 2.598, 19.166], [5.544, 6.299, 21.803], [7.293, 3.71, 22.894], [9.052, 8.945, 19.418], [5.523, 1.56, 19.583], [0.441, 6.463, 17.567], [5.523, 0.256, 17.426], [3.792, 8.966, 22.898], [7.294, 5.186, 21.511], [2.043, 10.113, 23.32], [2.145, 5.089, 18.053], [5.54, 10.113, 23.321], [2.039, 7.671, 23.273], [9.043, 4.859, 23.327], [5.487, 5.324, 16.709], [3.711, 2.558, 19.166], [7.292, 8.965, 22.901], [2.079, 3.747, 19.571], [2.042, 6.3, 21.803], [7.292, -0.067, 21.506], [3.789, 7.711, 21.318], [9.071, 3.652, 19.358], [8.782, 10.202, 15.994], [2.272, 9.926, 16.062], [8.449, 5.443, 14.121], [8.884, 5.094, 17.833], [10.708, 2.62, 15.627], [2.652, 4.736, 13.357], [5.406, 9.861, 15.711], [3.722, 8.321, 15.601], [1.729, 7.62, 14.916], [7.24, 8.322, 15.535], [4.193, 9.343, 18.118], [5.483, 0.252, 13.578], [7.489, 10.122, 13.861], [10.183, 0.496, 14.116], [4.797, 5.408, 12.8], [3.626, 6.667, 17.468], [0.377, 9.299, 15.282], [5.648, 1.987, 14.793], [1.299, 5.943, 11.474]]}, "run_times": ["melt and quench of 2 cells with the learned potential PET-MAD, 64 runs (163 atoms): 2,431 to 6,362 s each on 4 vCPUs (AMD EPYC, Intel Xeon).", "r²SCAN relaxation, 128 runs (163 atoms): 152 to 1,458 s each on 16 vCPUs (AMD EPYC, Intel Xeon).", "HSE06 single point, 4 runs (163 atoms): 861 to 1,273 s each on 16 vCPUs (AMD EPYC, Intel Xeon)."]}